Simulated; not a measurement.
{"formula": "LaVSn", "space_group": "P4/nmm", "property": "relaxed structure and formation energy", "method": {"name": "r²SCAN", "program": "dft", "known_error": "On magnetic metals in our tests, it missed measured formation enthalpies by 0.08 eV per atom and volumes by 2% on average. Its competing phases and elements may have used any of our builds. Put on one zero, their energies agreed within 0.13 meV per atom in nine of ten, but about one magnetic run in fifty ended in another state."}, "notes": ["A learned potential took the relaxation's first steps, and DFT finished it. No distortion of lower symmetry was looked for, except any that an order of spins or orbitals brings, so the crystal may be unstable against one.", "The values with spin–orbit coupling rest on a further run, with no atom moved and the spins started along c. All the others leave it out.", "The hull is built from a list of measured and predicted phases of these elements, in the same method. Most of those were relaxed by a learned potential and then loosely by DFT, which in a few left the potential's cell as it was.", "In our tests the cohesive energies of 22 transition metals missed by 0.4 eV per atom on average, and a compound carries its elements' errors in proportion.", "The states at the Fermi level are averaged over about 0.1 eV.", "Our list of phases has no other structure of this formula, so none was compared.", "r²SCAN puts grey tin, the reference for Sn, about 0.1 eV per atom too far below white tin, the metal (against the real difference in Mehl et al., arXiv:2010.07168). So a metal's formation energy can be about 0.1 eV too high for each Sn atom, as our fit to measured intermetallics also finds, with a wide scatter. That changes its energy above the hull only where elemental Sn is a competing phase.", "r²SCAN can give a metal moments that are too large, or that the real one lacks, and can choose the wrong order.", "r²SCAN's large moments on V made several metals' volumes over 5% too large in our tests."], "caution": "Some of these results are doubtful; see the notes after them.", "structure": {"origin_choice": 2, "cell": {"a": 4.729, "c": 7.343}, "sites": [["La", "2c", 0.25, 0.25, 0.3049], ["V", "2a", 0.75, 0.25, 0], ["Sn", "2c", 0.25, 0.25, 0.7793]], "relaxed_in": "r²SCAN", "before_relaxation": {"source": "a guess, made by putting other elements into a known structure and scaling its cell", "space_group": "P4/nmm", "origin_choice": 2, "cell": {"a": 4.145, "c": 8.546}, "sites": [["La", "2c", 0.25, 0.25, 0.3506], ["V", "2a", 0.75, 0.25, 0], ["Sn", "2c", 0.25, 0.25, 0.785]]}}, "values": {"formation_energy_eV_per_atom": -0.492, "energy_above_hull_meV_per_atom": 121, "cohesive_energy_eV_per_atom": 4.45, "band_gap_eV": 0.0, "states_at_fermi_level_per_eV_per_atom": 0.25, "unenhanced_sommerfeld_coefficient_mJ_per_K2_per_mol_of_atoms": 0.6, "density_g_per_cm3": 6.24, "volume_Å3_per_atom": 27.37, "magnetic_order": "antiferromagnetic", "kind_of_order_is_decided_in_this_method": true, "net_moment_μB_per_formula_unit": 0.0, "formation_energy_with_spin_orbit_eV_per_atom": -0.494, "band_gap_with_spin_orbit_eV": 0.0, "states_at_fermi_level_with_spin_orbit_per_eV_per_atom": 0.25, "dimensions_of_bonding": 3, "is_polar": false, "nearest_neighbours_Å": {"V–Sn": 2.87, "La–V": 3.26}, "neighbours": {"La": "4 V at 3.26 Å and 5 Sn (4 at 3.40 and 1 at 3.48 Å) [1 more Sn at 3.86 Å]", "V": "4 Sn at 2.87 Å, 4 La at 3.26 Å and 4 V at 3.34 Å", "Sn": "4 V at 2.87 Å and 5 La (4 at 3.40 and 1 at 3.48 Å) [1 more La at 3.86 Å]"}, "lowest_mixture_of_other_formulas": [{"formula": "LaSn", "space_group": "Cmcm", "share_of_atoms": 0.667, "formation_energy_eV_per_atom": -0.919, "structure_is_from": "the Materials Project"}, {"formula": "V", "share_of_atoms": 0.333}], "energy_above_that_mixture_meV_per_atom": 121}, "notes_on_the_results": {"notes": ["The crystal's relaxation moved far from the starting structure.", "The formation energy is relative to double hcp La, bcc V and grey Sn.", "It has no gap, as the valence and conduction bands overlap, by at least 0.35 eV.", "With spin–orbit coupling it has no gap, as the valence and conduction bands overlap by at least 0.35 eV. Without it there is none, as they overlap by at least 0.35 eV. The two overlaps come from different k-points, so a change in them needn't all be the coupling's."]}, "run_times": {"relaxation_and_ground_state": ["The learned potential PET-OMat, first guess at the structure, which DFT may not use (6 atoms): 10 s on 4 vCPUs (Intel Xeon).", "r²SCAN single point, 15 runs: from 6 s (6 atoms, 294 k-points, light settings) to 27 s (12 atoms, 144 k-points, spin-polarised, light settings) on 4 vCPUs (AMD EPYC), summing to 4.0 min.", "r²SCAN single point, 8 runs (spin-polarised): from 8 s (12 atoms, 147 k-points, light settings) to 17 s (12 atoms, 192 k-points, light settings) on 16 vCPUs (AMD EPYC), summing to 1.8 min.", "r²SCAN relaxation, 3 runs (spin-polarised): from 9 s (6 atoms, 256 k-points, 3 steps) to 35 s (12 atoms, 288 k-points, 4 steps) on 16 vCPUs (AMD EPYC), summing to 62 s.", "r²SCAN single point with band energies, 4 runs (12 atoms, 288 k-points, spin-polarised): from 14 s (bands at 20 k-points) to 43 s (bands at 235 k-points) on 16 vCPUs (AMD EPYC), summing to 1.9 min.", "r²SCAN single point with density of states (12 atoms, 72 k-points, 576-point k-mesh for the density of states, spin-polarised): 20 s on 16 vCPUs (AMD EPYC).", "r²SCAN+SOC single point with density of states (12 atoms, 72 k-points, 576-point k-mesh for the density of states): 54 s on 16 vCPUs (AMD EPYC).", "r²SCAN+SOC single point with band energies (12 atoms, 72 k-points, bands at 11 k-points): 30 s on 16 vCPUs (AMD EPYC).", "Together these used 2.0 vCPU-hours."]}}